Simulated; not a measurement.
{"formula": "ZrNbSi2", "space_group": "Pmc2_1", "property": "orbital make-up of the electronic states", "method": {"name": "r²SCAN, with Löwdin's projections of the states", "program": "our DFT code", "known_error": "In our tests on 61 crystals, our DFT code and VASP agreed within 0.05 eV on a centre and 1 point on a share nine times in ten, but another choice of orbitals often changes a share by 10 to 60% of itself, and typically moves a centre by 0.1 eV, or by 0.3 for an early metal's d and 0.7 for a metal's p."}, "notes": ["Our DFT code projects the states on free atoms' orbitals, made orthogonal by Löwdin's method, and our own script averages over energy, so counts and shares are approximate.", "A shell's centre is the mean energy of the middle 80% of its filled states, over all its element's atoms, and its marks are the means around their 10% and 90% points. Its count includes its share of the bonds, so a formally empty shell has one too.", "Energies are from the Fermi level, and states are counted down to −17 eV. A shell may have gaps between its marks, so its centre is a mean and needn't be a level. Weight in a distant band can pull a mark far out, and the centre too.", "Densities of states are of both spins, and are converged to about 5%, except beside narrow peaks and in dips. Those at the Fermi level are averaged over about 0.1 eV, so beside a steep edge they take in its tail.", "The rest of the states lies in shells that aren't named, such as most elements' outer s, or in no orbital, as between the atoms. Most metals' empty p shells aren't projected on, so their neighbours' counts and shares take in part of that weight."], "structure": {"cell": {"a": 3.764, "b": 5.171, "c": 6.759}, "sites": [["Zr", "2a", 0, 0.1223, 0], ["Nb", "2b", 0.5, 0.3716, 0.3518], ["Si", "2a", 0, 0.3899, 0.632], ["Si", "2b", 0.5, 0.1187, 0.7184]], "relaxed_in": "r²SCAN", "starting_structure": "a calculated one from the Alexandria database"}, "values": {"filled_shells": {"Zr 4d": {"electrons_per_atom": 3.3, "centre_eV": -2.88, "lower_mark_eV": -7.1, "upper_mark_eV": -0.7}, "Nb 4d": {"electrons_per_atom": 4.5, "centre_eV": -2.72, "lower_mark_eV": -6.4, "upper_mark_eV": -0.7}, "Si 3p": {"electrons_per_atom": 2.8, "centre_eV": -4.29, "lower_mark_eV": -8.0, "upper_mark_eV": -2.2}}, "states_at_the_fermi_level_per_eV_per_atom": 0.45, "mean_states_per_eV_per_atom_in_ranges_from_the_fermi_level": {"−1.5 to 0 eV": 0.35, "−0.3 to 0 eV": 0.45, "0 to 0.3 eV": 0.47, "0 to 1.5 eV": 0.65}, "shares_at_the_fermi_level_percent": {"Nb 4d": 47, "Zr 4d": 32, "Si 3p": 13, "the rest": 9}, "states_at_the_fermi_level_per_eV_per_atom_of_its_element": {"Zr 4d": 0.57, "Nb 4d": 0.84, "Si 3p": 0.12}}, "ground_state": {"method": "r²SCAN", "program": "our DFT code", "energy_above_hull_meV_per_atom": 97, "magnetic_order": "none"}, "notes_on_the_results": {"notes": ["Within 1.5 eV of the Fermi level the density of states, per eV and atom and averaged over about 0.1 eV, is highest (0.83) at +1.20 eV. Within 1.5 eV of the Fermi level it is lowest (0.20) at −0.80 eV."]}, "run_times": {"this_property": ["Our DFT code, r²SCAN single point with density of states (8 atoms, 420 k-points, 2,340-point k-mesh for the density of states): 28 s on 16 vCPUs (AMD EPYC)."]}}